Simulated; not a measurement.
{"formula": "Rb2Cd3ZnF12", "space_group": "R-3m", "property": "magnetic ordering temperature, exchange couplings and magnons", "method": {"name": "r²SCAN linear response, with a classical Monte Carlo", "program": "The DFT code and UppASD 6.0.2", "known_error": "Our tests had too few crystals with such spins to give its error, but a weak ferromagnet's temperature can be over ten times too high."}, "notes": ["These values belong to the calculated collinear order, which may well not be the real one, and another order would have others.", "The spins are turned slightly, with all the electrons free to relax, and the energy is mapped on E = −Σ J e·e over pairs of unit vectors, so a positive J favours parallel spins.", "The response is on a k-mesh of 343 points, with 192 empty bands and a smearing of 0.1 eV.", "The Curie–Weiss temperature is much rougher than an ordering temperature, and can have the wrong sign where couplings compete.", "An element's sites are numbered as they come in the structure.", "The remaining notes are on the crystal's structure and ground state.", "Without a U, r²SCAN can turn an insulating oxide or halide with moments into a metal.", "r²SCAN can give a metal moments that are too large, or that the real one lacks, and can choose the wrong order."], "caution": "Some of these results are doubtful; see the notes after them.", "structure": {"cell": {"a": 7.745, "c": 18.785}, "sites": [["Rb", "6c", 0, 0, 0.3407], ["Cd", "9d", 0.5, 0, 0.5], ["Zn", "3a", 0, 0, 0], ["F", "18h", 0.1199, 0.8801, 0.9436], ["F", "18h", 0.1295, 0.8705, 0.2065]], "relaxed_in": "r²SCAN", "starting_structure": "a calculated one from the Alexandria database"}, "values": {"curie_temperature_K": null}, "ground_state": {"method": "r²SCAN", "program": "dft", "energy_above_hull_meV_per_atom": 67, "magnetic_order": "ferromagnetic"}, "notes_on_the_results": {"notes": ["None of the figures below is given as a value, since its spins lie on molecules or small clusters, whose atoms turn together, and the model takes each atom for a spin of its own.", "An oxide or a halide without a gap is often a false metal, whose couplings can be far from the real crystal's.", "In this calculation it is a metal. Its spins are Zn 0.58 and F1 0.24 μB, with what they induce around them. The moments on Cd (0.11 μB) and F2 (0.12 μB) count as induced, and not as spins.", "The chief couplings in meV, each with the first atom's number of such neighbours: Zn–F1 +40.8 (6 at 1.93 Å); F1–F1 +0.41 (2 at 2.66 Å), −2.5 (2 at 2.79 Å), +11.7 (1 at 3.85 Å), +9.1 (1 at 4.33 Å), +1.1 (2 at 4.96 Å), +0.6 (4 at 5.70 Å).", "All of one atom's couplings add up to: Zn +235, F1 +60.8 meV. The model fades them out between 7 and 14 Å, and each sum is of the faded ones, though the chief couplings are given whole.", "In the model this order is stable against every small turn, so no spiral, canting or other order lies lower.", "In a classical Monte Carlo (UppASD) it orders at 99 K, against 411 K in mean field. Many other orders have almost the same energy, and the order in which the simulated sample began may only be frozen in, so the Monte Carlo's figure is an upper bound. The Curie–Weiss temperature is +406 K.", "Magnons, by UppASD's linear spin-wave theory without anisotropy: their band is 1220 meV wide, and the stiffness D of ħω = Dq² is 385 meV Å², the geometric mean of three principal values that run from 360 to 440. That is an exchange stiffness A of 0.94 pJ/m. The higher magnons would be broadened by the electrons' spin flips. The model holds these small moments at a fixed size, so its magnons may be far off.", "The remaining notes are on the crystal's structure and ground state.", "The Zn ions lie on a symmetry axis and, by a rough count from the net moment, may have their d level partly filled. Uniform strains that split it led to no clearly lower state, but no run started from a Jahn–Teller distortion that alternates from ion to ion. So r²SCAN could have missed a gap that needs such a distortion, or an order of the orbitals or charges.", "The ground state's Fermi level lies about 0.5 eV below a gap of about 4.4 eV, with 2 holes between them for every 18 atoms."]}, "run_times": {"this_property": ["r²SCAN single point (18 atoms, 4×4×4 k-mesh, spin-polarised, light settings): 21 s on 4 vCPUs (Intel Xeon).", "r²SCAN single point with exchange couplings (18 atoms, 7×7×7 k-mesh, spin-polarised): 37 min on 16 vCPUs (AMD EPYC).", "UppASD, classical Heisenberg Monte Carlo temperature scan with the model's ground state and spin waves (7 spins and 873 couplings per cell, supercells of some thousands of spins): 33 s on 16 vCPUs (AMD EPYC).", "Together these used 9.9 vCPU-hours."]}}